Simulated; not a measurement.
{"formula": "SrB2S4", "space_group": "P2_1/c", "property": "point defect", "of": {"defect": "Si on B's site", "site": ["B", "4e", 0.4657, 0.5839, 0.5689]}, "method": {"name": "DD-RSH-CAM supercell at one k-point, with the atoms held where r²SCAN left them after a search in PBEsol, and corrected for its size", "program": "VASP 6.6.1, with our DFT code for the band gap and the permittivities, and pydefect 0.10.1 for the correction", "known_error": "Seventeen donors' levels were 0.19 eV from measured ones on average, but the six deeper than 0.1 eV were 0.4 off and the worst 1.7."}, "notes": ["Only the nearest neighbours are listed, so longer bonds may be left out.", "The remaining notes are on the crystal's structure and ground state.", "The gap in r²SCAN is typically 20 to 30% too narrow, by our tests."], "values": {"host_band_gap_eV": 4.49, "stable_charges": [1, -1], "transition_levels": [{"charges": "+1/-1", "above_valence_band_eV": 2.89, "below_conduction_band_eV": 1.59}]}, "structure": {"cell": {"a": 6.512, "b": 14.204, "c": 6.12, "beta": 109.98}, "sites": [["Sr", "4e", 0.1889, 0.1032, 0.3043], ["B", "4e", 0.2709, 0.7278, 0.8202], ["B", "4e", 0.4657, 0.5839, 0.5689], ["S", "4e", 0.0857, 0.7389, 0.0062], ["S", "4e", 0.2673, 0.0075, 0.8563], ["S", "4e", 0.3708, 0.5998, 0.8301], ["S", "4e", 0.4724, 0.1957, 0.0609]], "relaxed_in": "r²SCAN", "starting_structure": "a measured one from the Crystallography Open Database"}, "ground_state": {"method": "r²SCAN", "program": "our DFT code", "energy_above_hull_meV_per_atom": 0, "magnetic_order": "none"}, "notes_on_the_results": {"notes": ["Charges from +1 to −1 were calculated, in a supercell of 84 atoms whose images lie 10.3 Å apart. There, at one mean-value k-point, away from Γ, VASP relaxed 13 defect structures with PBEsol, and then, with r²SCAN, the best at each charge that the defect held. A relaxation stops, often at its first step in the second functional, once it is predicted to gain under 4 meV more in the first or 8 meV in the second, and that gain is counted. One that runs out of steps may have up to 50 meV left. The size correction (after Kumagai and Oba) uses a static permittivity of 8.4 to 10.9 by axis. Of two sites it is on the one that is lowest at a charge of +1, by 0.04 eV in PBEsol. Its other charges were started only there, and on another site its levels may differ.", "VASP then ran DD-RSH-CAM on three of the defect's structures and on the perfect cell, with the atoms held. Those are the states that were stable in r²SCAN or might become so, and the hybrid hasn't tested any other charge. The valence-band top is the perfect cell's highest level, moved by r²SCAN's step from its k-point to the true top, and the gap of 4.5 eV is DD-RSH-CAM's by our DFT code. DD-RSH-CAM's share of exact exchange falls from 100% at short range to 21% at long range, which is the inverse of the crystal's electronic permittivity, and is half way between at 0.4 Å.", "As the Fermi level rises through the gap, the defect's charge goes from +1 to −1. (+1/−1) lies 2.89 eV above the valence-band top and 1.59 eV below the conduction-band bottom. It takes more than one electron at once (negative U), and there the charge 0 lies 0.46 eV higher.", "Counting from the valence-band top, the study from r²SCAN's energies, in HSE06's gap of 3.8 eV, has (+1/−1) at 2.49 eV. That puts (+1/−1) 1.33 eV below HSE06's conduction-band bottom.", "At a charge of +1, it has 4 S at 2.08 to 2.13 Å, where B had 4 S at 1.88 to 1.97 Å. At a charge of −1, it has 3 S at 2.11 to 2.19 Å, where B had 4 S at 1.88 to 1.97 Å (of which 1 S is now 3.64 Å away), and lies 1.4 Å off the site."]}, "run_times": {"this_property": ["Our DFT code, r²SCAN DFPT permittivity and Born charges with their ground state (28 atoms, 20 k-points, 80-point k-mesh for the density and further k-points of its own for the field's response): 1.7 min on 16 vCPUs (AMD EPYC).", "Our DFT code, RPA@r²SCAN dielectric matrix at one q-point with its ground state (28 atoms, 3 k-points, 2,219 empty bands, 100 eV screening cutoff): 81 s on 16 vCPUs (AMD EPYC).", "Our DFT code, DD-RSH-CAM single point (28 atoms, 12 k-points): 77 s on 16 vCPUs (Intel Xeon 6975P-C).", "Our DFT code, DD-RSH-CAM's screened stand-in single point with band energies (28 atoms, 12 k-points, bands at 1 k-point): 2.4 min on 16 vCPUs (AMD EPYC).", "Our DFT code, r²SCAN single point (28 atoms, 20 k-points): 17 s on 4 vCPUs (AMD EPYC).", "Our DFT code, HSE06 single point with band energies (28 atoms, 12 k-points, bands at 1 k-point): 1.8 min on 16 vCPUs (AMD EPYC).", "Our DFT code, r²SCAN single point with band energies (28 atoms, 40 k-points, bands at 4 k-points): 12 s on 16 vCPUs (AMD EPYC).", "Our DFT code, r²SCAN DFPT Γ-point phonons, permittivity and Born charges with their ground state (28 atoms, 20 k-points, 80-point k-mesh for the density and further k-points of its own for the field's response): 2.5 min on 16 vCPUs (AMD EPYC).", "pydefect, finite-size charge corrections, 14 runs: 2 to 4 s each on 4 vCPUs, summing to 40 s.", "Its runs, timed or not, include those on the perfect crystal, and the semilocal search for the defect's structures."]}}